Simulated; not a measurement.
{"formula": "Ta0.75W0.25", "space_group": "Im-3m", "property": "random alloy", "of": {"alloy": "Ta1-xWx", "x": 0.25}, "method": {"name": "r²SCAN on a special quasirandom cell of 60 atoms, at 0 K and without the entropy of mixing", "program": "The DFT code, and icet 4.0 for the arrangement", "known_error": "In our tests on six alloys of two metals, the mixing energy missed the measured or fitted one by 17 meV per atom on average, and by 48 in Cu–Au."}, "notes": ["Neither end member was found to have moments, and the cell was calculated without spin.", "The distances are means over each shared site's 8 nearest atoms.", "The formation energy is relative to bcc Ta and bcc W."], "values": {"mixing_energy_meV_per_atom": -41.5, "interaction_parameter_eV_per_shared_site": -0.222, "formation_energy_eV_per_atom": -0.042, "density_g_per_cm3": 17.33, "volume_Å3_per_atom": 17.41, "volume_above_vegards_law_percent": -0.5, "mean_nearest_neighbour_distances_Å": {"Ta–Ta": 2.85, "Ta–W": 2.81, "W–W": 2.77}}, "structure": {"cell": {"a": 3.265}, "sites": [[{"Ta": 0.75, "W": 0.25}, "2a", 0, 0, 0]], "relaxed_in": "r²SCAN", "starting_structure": "one between the relaxed Ta and W, both begun in the structure of Ta, which is a measured one from the Crystallography Open Database"}, "ground_state": {"method": "r²SCAN", "program": "dft", "energy_above_hull_meV_per_atom": 22}, "notes_on_the_results": {"notes": ["Among measured and predicted phases the hull is of Ta3W (Immm), and lies 64 meV per atom below the end members in this structure, from which the mixing energy is taken.", "The mixing energy takes the end members on the cell's own k-points, and would be −40.5 meV per atom with them on their usual meshes. In our tests on small cells of metals, the k-points left errors of up to 4 meV per atom in the mixing energy.", "The structure is the supercell's average, in Ta's symmetry, and the atoms lie up to 0.08 Å from its sites. A learned potential took the relaxation's first steps, and DFT finished it.", "The crystal lies 22 meV per atom above another structure of this formula, one from Alexandria in space group Immm. That structure has a formation energy of −0.064 eV per atom and 17.4 Å³ per atom, and is listed with 4 atoms in its primitive cell. On its own mesh of k-points, that structure's gap is zero in r²SCAN."]}, "run_times": {"this_property": ["r²SCAN single point, 12 runs: from 1 s (1 atom, 15×15×15 k-mesh, light settings) to 13 s (1 atom, 6,000 k-points) on 4 vCPUs (Intel Xeon), summing to 52 s.", "r²SCAN single point (60 atoms, 100 k-points): 10 min on 16 vCPUs (AMD EPYC).", "r²SCAN relaxation, 4 runs (1 atom, 4 steps): from 4 s (18×18×18 k-mesh) to 7 s (23×23×23 k-mesh) on 4 vCPUs (Intel Xeon), summing to 22 s.", "r²SCAN relaxation (60 atoms, 48 k-points, 5 steps): 31 min on 16 vCPUs (AMD EPYC).", "r²SCAN single point with band energies, 2 runs (1 atom, 14×14×14 k-mesh): 2 s (bands at 376 k-points) and 5 s (bands at 413 k-points) on 4 vCPUs (Intel Xeon).", "r²SCAN single point with density of states (1 atom, 20×20×20 k-mesh): 2 s on 4 vCPUs (Intel Xeon).", "r²SCAN+SOC single point with density of states (1 atom, 20×20×20 k-mesh): 8 s on 4 vCPUs (Intel Xeon).", "The learned potential PET-MAD, first guess at the structure, which DFT may not use (1 atom): 16 s on 4 vCPUs (AMD EPYC).", "The learned potential PET-MAD, relaxations of the shaken end members, with the choice of their supercell (60 atoms): 32 s on 4 vCPUs (AMD EPYC).", "icet and the learned potential PET-MAD, search for a special quasirandom structure, and its relaxation to start DFT from (60 atoms): 27 s on 4 vCPUs (AMD EPYC).", "Together these used 11 vCPU-hours.", "Of these, the runs added for a random alloy's supercell used 11 vCPU-hours.", "Its runs, timed or not, include those on its pure end members."]}}